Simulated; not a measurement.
{"formula": "CaMgSi2O6", "space_group": "C2/c", "property": "the elastic constants, and the bulk, shear and Young's moduli", "method": {"name": "small strains, starting from the crystal as relaxed in r²SCAN+rVV10", "program": "our DFT code", "run_in": "r²SCAN+rVV10", "as_run": ["Our DFT code strained the relaxed crystal, in r²SCAN+rVV10."], "in_general": "The cell is strained slightly along each independent direction, its atoms are relaxed, and the elastic constants are read from the stresses, in the ground state's own method and magnetic order. The moduli are Hill's means for a dense polycrystal at 0 K. They say how a perfect crystal gives at first, and nothing of when it yields or breaks. Our DFT code, VASP or ABINIT gives the forces and stresses, and our own scripts fit the constants to them. Outside our DFT code they also relax the atoms, and they correct VASP's stress for its cutoff."}, "notes": ["Our DFT code strained the relaxed crystal, in r²SCAN+rVV10."], "structure": {"cell": {"a": 9.723, "b": 8.865, "c": 5.239, "beta": 105.76}, "sites": [["Ca", "4e", 0, 0.1981, 0.25], ["Mg", "4e", 0, 0.5908, 0.25], ["Si", "8f", 0.2136, 0.094, 0.77], ["O", "8f", 0.1154, 0.4121, 0.1423], ["O", "8f", 0.1386, 0.2517, 0.6789], ["O", "8f", 0.1487, 0.019, 0.0055]], "relaxed_in": "r²SCAN+rVV10", "starting_structure": "a measured one from the Crystallography Open Database"}, "values": {"bulk_modulus_in_GPa": 121, "shear_modulus_in_GPa": 76, "Young's_modulus_in_GPa": 189}, "notes_on_the_results": {"notes": ["Elastic constants in GPa (atoms relaxed under strains of about 1%, x along a and y in the plane of a and b): C₁₁ = 225, C₁₂ = 80.6, C₁₃ = 63.6, C₂₂ = 189, C₂₃ = 66.7, C₃₃ = 285, C₄₄ = 84.6, C₅₅ = 61.6, C₆₆ = 81.8, C₁₅ = 18.1, C₂₅ = 10.8, C₃₅ = 21.6, C₄₆ = 4.3.", "A polycrystal, by Hill's mean: bulk modulus 121 GPa, shear modulus 76.2 GPa, Young's modulus 189 GPa, Poisson's ratio 0.24."]}, "run_times": {"this_calculation": ["Our DFT code, r²SCAN+rVV10 relaxation in a fixed cell for the elastic constants, 9 runs (20 atoms, 90 k-points): from 12 s (3 steps) to 49 s (7 steps) on 16 vCPUs, summing to 5.6 min."]}}